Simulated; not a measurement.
{"formula": "CsLiHg2Cl6", "space_group": "R-3", "property": "refractive index and optical absorption", "method": {"name": "r²SCAN+rVV10 by independent particles, moved to HSE06's gap, without excitons, local fields, phonons or spin–orbit coupling", "program": "dft", "known_error": "In our tests on 54 crystals with direct gaps over 1.2 eV, it missed the refractive index measured below the gap by 3% on average, while Abbe numbers were about a quarter too high, and absorption near the edge was often only half the measured."}, "notes": ["If p, d or f levels of Hg form a band edge, spin–orbit coupling mixes them, which can brighten a weak or forbidden transition, though not one that parity forbids, and can shrink the spread between polarisations.", "The onsets share the error of HSE06's gap. In our tests on 150 semiconductors to which it gave 1 to 4 eV, HSE06 missed the measured gap by 0.3 eV on average, and was up to about 1 eV too narrow in ionic ones.", "The remaining notes are on the crystal's structure and ground state.", "The gap of a halide in r²SCAN+rVV10 is typically 25 to 35% too narrow, by our tests."], "values": {"refractive_index_at_long_wavelengths": 1.76, "electronic_permittivity": 3.09, "refractive_index_at_589_nm": 1.8, "refractive_index_at_589_nm_by_polarisation": {"across c": 1.81, "along c": 1.77}, "birefringence_at_long_wavelengths": 0.031, "birefringence_at_589_nm": 0.037, "abbe_number": 26, "onset_of_direct_absorption_at_1_per_μm_eV": 4.36, "onset_above_band_gap_eV": 0.45, "onset_of_direct_absorption_at_10_per_μm_eV": 4.79, "direct_absorption_at_589_nm_per_μm": 0, "efficiency_of_an_ideal_solar_cell_0.5_μm_thick_by_direct_absorption_percent": 0.0}, "structure": {"cell": {"a": 6.604, "c": 24.729}, "sites": [["Cs", "3a", 0, 0, 0], ["Li", "3b", 0, 0, 0.5], ["Hg", "6c", 0, 0, 0.1703], ["Cl", "18f", 0.004, 0.3233, 0.5595]], "relaxed_in": "r²SCAN+rVV10", "starting_structure": "a calculated one from the Alexandria database"}, "ground_state": {"method": "r²SCAN+rVV10", "program": "dft", "energy_above_hull_meV_per_atom": 49, "magnetic_order": "none"}, "notes_on_the_results": {"notes": ["Every transition is moved up by 0.83 eV, which makes the least direct gap 3.92 eV, as in HSE06. That is also its band gap, to within 0.02 eV.", "The transition across r²SCAN+rVV10's least direct gap, at Γ, is forbidden or nearly so: its Kane energy 2|p|²/m is under 0.01 eV. The first transition at that point whose mean Kane energy is 1 eV or more lies 0.74 eV higher.", "Direct absorption that is under 1 per μm, but can still matter in a thick piece, begins at the least direct gap of 3.92 eV.", "Some polarisation reaches 1 per μm at 4.27 eV, and at 4.55 eV all of them do, a spread of 0.28 eV. By axis, it is first reached at 4.27 eV across c and 4.55 eV along c.", "Up to 11 eV, the mean ε₂, smoothed by 0.1 eV, has peaks of 1.8 at 5.4 eV, 6.1 at 6.1 eV, 2.4 at 7.0 eV and 2.8 at 8.3 eV.", "The remaining notes are on the crystal's structure and ground state.", "The crystal's relaxation began in space group P1 with 10 atoms in the primitive cell, and ended within 0.03 Å of the higher symmetry of space group R-3."]}, "run_times": {"this_property": ["HSE06 single point with band energies (10 atoms, 18 k-points, bands at 7 k-points): 28 s on 16 vCPUs (Intel Xeon).", "r²SCAN+rVV10 single point with independent-particle optics (10 atoms, 75 k-points, 102 bands, k·p interpolation between the k-points): 38 s on 16 vCPUs (Intel Xeon).", "r²SCAN+rVV10 single point with independent-particle optics (10 atoms, 75 k-points, 1 k-point for the optics, 23 empty bands): 22 s on 16 vCPUs (Intel Xeon).", "Together these used 23 vCPU-minutes."]}}